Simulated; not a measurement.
{"material": "amorphous In₇₆Si₂₄ oxide", "family": "amorphous oxide semiconductors", "design": {"base": "In", "second": "Si", "second_percent": 24, "third": null, "third_percent": 0, "fourth": null, "fourth_percent": 0}, "nominal_atomic_percent": {"In": 29.01, "O": 61.83, "Si": 9.16}, "method": "One cell of this glass, which learned potentials quenched from the melt and DFT then relaxed. One cell's values scatter about the glass's. Springs kept the hot anions from pairing. So fast a quench leaves more disorder than a real glass has, and the composition may really crystallise or unmix. VASP then calculated the cells in r²SCAN+rVV10 at one k-point, without spin. A cell counts as relaxed if no force is over 0.15 eV/Å. A learned potential proposes how the ions follow a strain or a field, and directions in which it slides are pinned. That can leave one cell's modulus a fifth too high. The moduli are Voigt's averages, an upper bound. Neighbours are counted within 1.32 times the cation's usual distance to its three nearest anions, and their means are over the cations. The mean bond length averages each kind of bond's median. The formation energy is from the elements' crystals and molecules, whose runs had their own cutoff and k-meshes, with no correction. The electrons' responses are plain r²SCAN's. ε∞ is from our DFT code, by perturbation theory on a 3×3×3 mesh, with the cells as VASP had relaxed them. The ions' part of κ is VASP's, with Born charges from a finite field at one k-point. The spectrum is VASP's, of independent electrons on a 3×3×3 mesh, with the empty bands raised by HSE06's shift. Tauc's line is fitted where α is 30,000 to 200,000 per cm, and no gap is given where it ends well below the cells' lowest transitions. The index is at 633 nm, from our DFT code's ε∞, with that spectrum's dispersion.", "check_against_measurements": {"summary": "Against measurements on dense films and bulk glasses of oxides and oxynitrides, this method's mean error, and its root-mean-square error in a change, were: density 1% low and 5% (45 cases); Young's modulus 18% low and 21% (29 cases); index 1% high and 3% (34 cases); dielectric constant κ 3% low and 37% (76 cases); Tauc gap 13% low and 23% (31 cases, and 1 with no value). Over amorphous materials of all sorts, they were 1% high and 2% for 50 bond lengths, and 1% high and 13% for 53 coordination numbers. No formation energy or thermal conductivity was compared. Those cases had ε∞ from VASP's finite field at one k-point, so the index and κ with our DFT code's ε∞ haven't been compared with measurements.", "properties": {"density": {"bar": "met", "least_change_taken_as_resolved": "12%"}, "Young's modulus": {"bar": "missed, with an error in a change of 21% (23% among films), against a bar of 11% and 64% for predicting no change", "least_change_taken_as_resolved": "26%"}, "refractive index": {"bar": "missed, with an error in a change of 4.1% among films, against a bar of 3.5% and 19% for predicting no change", "least_change_taken_as_resolved": "7%"}, "dielectric constant κ": {"bar": "missed, with an error in a change of 37% (45% among films), against a bar of 15% and 90% for predicting no change", "least_change_taken_as_resolved": "57%"}, "mean bond length": {"bar": "missed, with an error in a change of 2.7% among films, against a bar of 2% and 22% for predicting no change", "least_change_taken_as_resolved": "4%"}, "mean coordination number": {"bar": "missed, with an error in a change of 13% (15% among films), against a bar of 10% and 69% for predicting no change", "least_change_taken_as_resolved": "17%"}}}, "atoms_in_the_cell": {"In": 28, "O": 60, "Si": 9}, "density_g_per_cm3": 5.522, "youngs_modulus_gpa": 87.356, "mean_coordination": 5.054, "mean_bond_length_angstrom": 2.048, "formation_energy_ev_per_atom": -2.092, "static_dielectric_constant": 10.79, "refractive_index": 1.931, "bulk_modulus_gpa": 86.348, "shear_modulus_gpa": 32.806, "electronic_dielectric_constant": 3.595, "hse06_gap_between_levels_at_gamma_ev": 2.938, "failures": [], "structure_from_the_learned_potential": {"cubic_cell_side_angstrom": 11.036, "positions_angstrom": {"In": [[10.508, 3.39, 8.654], [6.871, 5.926, 1.424], [2.193, 2.457, 6.292], [8.159, 5.568, 7.82], [7.743, 0.544, 3.882], [5.053, 9.599, 6.533], [3.099, 1.2, 1.745], [2.219, 0.183, 10.082], [0.484, 2.474, 0.444], [5.271, 1.869, 6.763], [0.424, 0.218, 4.525], [5.378, 0.039, 9.927], [7.215, 7.988, 4.313], [0.954, 5.981, 10.781], [3.785, 8.482, 1.161], [3.321, 4.849, 1.051], [6.168, 2.657, 1.103], [0.128, 0.252, 7.853], [8.708, 0.225, 10.635], [2.827, 8.066, 9.133], [10.625, 8.405, 8.918], [0.963, 7.435, 3.346], [5.111, 6.486, 6.838], [9.832, 2.957, 5.489], [6.976, 9.257, 1.138], [8.176, 0.042, 7.286], [1.186, 4.227, 3.286], [0.728, 5.95, 6.788]], "O": [[2.929, 6.981, 11.015], [8.962, 7.847, 5.293], [8.397, 3.908, 9.137], [8.508, 4.026, 4.481], [5.303, 4.625, 1.214], [1.325, 9.726, 8.886], [5.899, 3.886, 4.355], [9.58, 10.342, 8.959], [9.413, 1.978, 0.422], [6.729, 0.27, 0.491], [7.139, 6.062, 3.517], [3.376, 4.402, 3.524], [3.529, 2.651, 7.942], [1.459, 4.058, 7.658], [3.7, 5.277, 7.585], [9.981, 4.791, 7.052], [3.738, 9.59, 10.353], [10.404, 3.323, 2.317], [4.007, 10.278, 4.947], [2.13, 3.128, 1.593], [7.775, 2.018, 2.451], [5.649, 7.729, 1.581], [2.724, 8.537, 3.089], [7.966, 4.119, 1.19], [0.715, 1.664, 9.334], [3.949, 8.13, 7.496], [9.161, 9.662, 0.889], [4.194, 10.353, 2.199], [0.966, 5.88, 4.725], [6.96, 5.565, 6.083], [2.152, 0.184, 3.436], [7.653, 1.206, 8.964], [9.804, 1.876, 7.272], [1.493, 5.803, 1.856], [2.781, 4.401, 10.022], [6.599, 3.186, 7.515], [4.94, 0.155, 7.897], [3.879, 1.242, 10.807], [1.262, 0.561, 0.832], [10.753, 7.735, 10.913], [4.767, 2.215, 2.663], [11.028, 7.944, 6.85], [6.788, 9.153, 9.952], [6.074, 2.809, 10.12], [6.836, 0.638, 5.764], [6.43, 6.794, 8.486], [9.855, 10.222, 6.316], [8.74, 7.507, 8.681], [7.082, 9.223, 7.401], [1.449, 0.554, 6.326], [10.207, 7.652, 2.437], [0.232, 9.132, 4.515], [3.99, 2.403, 5.189], [9.664, 1.138, 4.345], [8.196, 7.351, 0.766], [1.13, 6.768, 8.793], [0.788, 2.892, 4.842], [10.96, 4.242, 10.477], [7.295, 9.713, 3.196], [5.503, 7.888, 5.36]], "Si": [[3.305, 10.038, 3.562], [8.953, 2.95, 1.718], [7.17, 4.855, 4.621], [7.182, 2.813, 8.975], [7.24, 8.22, 8.698], [2.99, 4.128, 8.456], [9.636, 8.083, 1.027], [10.202, 8.74, 5.698], [4.471, 3.295, 3.881]]}}, "structure_relaxed_by_dft": {"cubic_cell_side_angstrom": 11.001, "positions_angstrom": {"In": [[10.471, 3.383, 8.635], [6.85, 5.9, 1.383], [2.169, 2.427, 6.287], [8.142, 5.563, 7.758], [7.657, 0.58, 3.843], [5.025, 9.556, 6.502], [3.113, 1.185, 1.749], [2.307, 0.227, 9.994], [0.515, 2.452, 0.434], [5.23, 1.836, 6.736], [0.386, 0.226, 4.504], [5.411, 0.012, 9.877], [7.176, 7.951, 4.309], [0.949, 5.959, 10.772], [3.759, 8.455, 1.184], [3.328, 4.84, 1.079], [6.127, 2.607, 1.046], [0.129, 0.236, 7.851], [8.686, 0.22, 10.616], [2.831, 8.041, 9.122], [10.608, 8.377, 8.901], [0.955, 7.404, 3.351], [5.064, 6.457, 6.803], [9.78, 2.953, 5.481], [6.943, 9.234, 1.161], [8.15, 0.066, 7.245], [1.196, 4.2, 3.288], [0.763, 5.927, 6.782]], "O": [[2.925, 6.957, 10.996], [8.907, 7.799, 5.322], [8.376, 3.895, 9.071], [8.53, 4.076, 4.442], [5.3, 4.581, 1.213], [1.343, 9.702, 8.877], [5.919, 3.831, 4.347], [9.544, 10.304, 8.948], [9.404, 1.978, 0.393], [6.717, 0.296, 0.519], [7.09, 6.044, 3.475], [3.404, 4.416, 3.499], [3.519, 2.62, 7.94], [1.44, 4.022, 7.653], [3.65, 5.256, 7.569], [9.962, 4.778, 7.016], [3.761, 9.561, 10.33], [10.396, 3.306, 2.301], [4.001, 10.319, 4.95], [2.142, 3.108, 1.609], [7.747, 2.058, 2.421], [5.62, 7.688, 1.558], [2.725, 8.502, 3.126], [7.981, 4.144, 1.119], [0.763, 1.676, 9.283], [3.895, 8.095, 7.449], [9.15, 9.65, 0.937], [4.193, 10.311, 2.216], [1.001, 5.845, 4.729], [6.925, 5.568, 6.046], [2.118, 0.177, 3.418], [7.554, 1.185, 8.946], [9.743, 1.85, 7.268], [1.491, 5.791, 1.875], [2.757, 4.371, 10.024], [6.597, 3.158, 7.423], [4.857, 0.133, 7.88], [3.964, 1.254, 10.802], [1.318, 0.539, 0.782], [10.733, 7.723, 10.903], [4.771, 2.186, 2.669], [0.012, 7.917, 6.831], [6.789, 9.151, 9.927], [6.033, 2.901, 10.043], [6.776, 0.625, 5.738], [6.39, 6.786, 8.454], [9.82, 10.185, 6.303], [8.717, 7.485, 8.647], [7.044, 9.213, 7.375], [1.428, 0.527, 6.305], [10.145, 7.568, 2.456], [0.205, 9.099, 4.485], [3.953, 2.423, 5.178], [9.58, 1.137, 4.342], [8.161, 7.35, 0.744], [1.13, 6.736, 8.783], [0.773, 2.853, 4.827], [10.917, 4.229, 10.459], [7.26, 9.685, 3.207], [5.434, 7.852, 5.31]], "Si": [[3.288, 10.015, 3.578], [8.938, 2.973, 1.681], [7.156, 4.848, 4.588], [7.145, 2.82, 8.91], [7.217, 8.202, 8.667], [2.968, 4.094, 8.457], [9.606, 8.06, 1.048], [10.162, 8.7, 5.686], [4.477, 3.284, 3.868]]}}, "run_times": ["r²SCAN response to a field in our DFT code, 4 runs (97 to 102 atoms): 25 to 30 s each on one H100."]}